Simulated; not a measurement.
{"formula": "Fr4Pd(PO4)2", "space_group": "P-1", "property": "spin–orbit splittings at the band edges", "method": {"name": "r²SCAN with spin–orbit coupling", "program": "dft", "known_error": "In our tests on 11 semiconductors with no atom heavier than tellurium, r²SCAN's split-off energies were typically 5% under the measured ones (in Carrier and Wei, arXiv:cond-mat/0403409), while its gaps are usually too narrow, and its spin splittings have had only one test against measurement (Sakano et al., arXiv:1205.3005)."}, "notes": ["The bands, and so the gap, were made self-consistent with spin–orbit coupling, with no atom moved.", "The crystal has an inversion, which with time reversal keeps every level twofold, so no band's spins are split.", "Coordinates of k are in the reciprocal axes of the conventional cell.", "The remaining notes are on the crystal's structure and ground state.", "Nearly all the compounds of Fr from which the hull is built are copies of like elements' compounds, so a missing competing phase is likelier than usual.", "In our tests on compounds of Rh, Ir, Pd, Pt or Au with oxygen or a halogen, the gap in r²SCAN was typically 30 to 50% narrower than HSE06's, which may itself be too wide."], "caution": "The crystal's structure or ground state is in some doubt; see the notes after the results.", "values": {"r²SCAN_gap_without_the_coupling_eV": 2.4, "r²SCAN_gap_with_the_coupling_eV": 2.39, "valence_top_at": "zone-boundary point k = (0.5, 0.5, 0.5)", "conduction_bottom_at": "zone-boundary point k = (0, 0.5, 0.5)", "valence_spin_splitting_meV": 0, "valence_spin_splitting_coefficient_α_eV_Å": 0, "conduction_spin_splitting_meV": 0, "conduction_spin_splitting_coefficient_α_eV_Å": 0}, "structure": {"cell": {"a": 6.466, "b": 7.363, "c": 7.834, "alpha": 81.34, "beta": 71.22, "gamma": 72.56}, "sites": [["Fr", "2i", 0.2932, 0.7733, 0.5094], ["Fr", "2i", 0.3247, 0.2991, 0.1107], ["Pd", "1a", 0, 0, 0], ["P", "2i", 0.1324, 0.2436, 0.724], ["O", "2i", 0.1157, 0.7674, 0.1579], ["O", "2i", 0.1736, 0.2145, 0.5271], ["O", "2i", 0.2767, 0.0614, 0.8136], ["O", "2i", 0.183, 0.4224, 0.7539]], "relaxed_in": "r²SCAN", "starting_structure": "a guess, made by putting other elements into another crystal's structure, with its cell estimated from like compounds, by learned potentials and a fit to DFT's volumes"}, "ground_state": {"method": "r²SCAN", "program": "dft", "energy_above_hull_meV_per_atom": 0, "magnetic_order": "none"}, "notes_on_the_results": {"notes": ["Without the coupling, neither edge is a threefold level that lies clear of the other bands, so no split-off energy is given.", "The remaining notes are on the crystal's structure and ground state.", "The crystal's relaxation moved far from the starting structure."]}, "run_times": {"this_property": ["r²SCAN+SOC single point with band energies (15 atoms, 36 k-points, with a search for the band edges over many further k-points): 15 min on 16 vCPUs (Intel Xeon)."]}}